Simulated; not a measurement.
{"formula": "PtSn2", "space_group": "Fm-3m", "property": "lattice thermal conductivity", "of": {"temperature_K": 600}, "method": {"name": "the phonons' Boltzmann equation with three-phonon, four-phonon and isotope scattering but none by electrons, and wave-like tunnelling between branches, on forces from r²SCAN", "program": "The DFT code, phono3py 4.13 and FourPhonon 1.3, with our own scripts for the force constants", "known_error": "In our test on six metals, against the lattice's part in published calculations that have the electrons' scattering, three came within 15% and three were about 2 to 4 times too high, and four carbides and nitrides that we checked for their high values were 4 to 9 times too high."}, "notes": ["The conductivity is a mean over directions, for the perfect lattice as it is at 0 K, whether or not that survives to this temperature.", "The force constants were fitted to the forces in 70 randomly displaced supercells, without the long-range forces of Born charges, which need a gap.", "In r²SCAN the crystal has no gap, or one of under 0.1 eV. Heat that electrons carry, which is most of a good metal's, is left out, and so is their scattering of phonons. In our test, InAs, InSb and black phosphorus, whose calculated gaps are under 0.1 eV, came within 13% of their measured conductivities. Cu, TiC and θ-TaN came within 15% of the lattice's part in published calculations that have that scattering, but W was 4 times as high. Al was about 2 to 3.5 times as high as published even without it.", "The strongest bonds set the cubic forces' share, which says little of a loosely held atom.", "The carriers' medians are weighted by the heat that each mode carries, and that of the free path needn't be the product of the other two. These medians follow whichever modes still carry the heat, so more scattering can raise them.", "Branches are counted from the lowest at each wavevector.", "The phonons' mesh has 4,913 wavevectors, and a listed mode's share of the heat is that of all its equivalent wavevectors together. The modes nearest Γ also stand for the longer waves that the mesh misses, so their shares, and those of the lowest frequencies, depend on the mesh.", "Tunnelling between branches is in the conductivity, and is left out of the shares of the heat and of the medians. Tunnelling isn't calculated again for any figure in grains, with one isotope or without four-phonon scattering.", "The grains' walls are taken to scatter every phonon.", "The heat capacity and the diffusivity too are the vibrations' alone.", "The supercells' electrons are smeared by 0.2 eV, which weakens any anomaly that comes from the Fermi surface.", "Wavevectors q are in the reciprocal axes of the conventional cell.", "The values leave out spin–orbit coupling."], "caution": "Some of these results are doubtful; see the notes after them.", "structure": {"cell": {"a": 6.48}, "sites": [["Pt", "4a", 0, 0, 0], ["Sn", "8c", 0.25, 0.25, 0.25]], "relaxed_in": "r²SCAN", "starting_structure": "a measured one from the Crystallography Open Database"}, "values": {"conductivity_W_per_m_K": 1.7, "isotopically_pure_conductivity_W_per_m_K": 1.7, "conductivity_in_100_nm_grains_W_per_m_K": 1.4, "lattice_thermal_diffusivity_mm2_per_s": 0.94, "isochoric_heat_capacity_MJ_per_m3_K": 1.81, "heat_carriers": {"median_free_path_nm": 4.2, "median_speed_km_per_s": 1.6, "median_lifetime_ps": 2.7, "percent_of_heat_capacity_that_carries_half_the_heat": 4.4}, "frequency_below_which_heat_is_carried_cm-1": {"50%": 50, "90%": 130}, "percent_of_heat_by_frequency_cm-1": {"0 to 20": 19, "20 to 40": 22, "40 to 60": 19, "60 to 80": 11, "80 to 100": 5, "100 to 120": 9, "120 to 140": 8, "140 to 160": 5, "over 160": 1}, "percent_of_heat_by_branch": {"1": 21, "2": 27, "3": 25, "4": 5, "5": 6, "6": 9, "7 to 9": 8}, "modes_that_carry_the_most_heat": [{"branch": 3, "at": "q = (1/17, 1/17, 1/17)", "equivalent_wavevectors": 8, "frequency_cm-1": 19, "speed_km_per_s": 3.5, "lifetime_ps": 32, "percent_of_heat": 4.6}, {"branch": 3, "at": "q = (2/17, 0, 0)", "equivalent_wavevectors": 6, "frequency_cm-1": 22, "speed_km_per_s": 3.5, "lifetime_ps": 38, "percent_of_heat": 3.8}, {"branch": 1, "at": "q = (1/17, 1/17, 1/17)", "equivalent_wavevectors": 8, "frequency_cm-1": 9, "speed_km_per_s": 1.6, "lifetime_ps": 94, "percent_of_heat": 2.9}, {"branch": 2, "at": "q = (1/17, 1/17, 1/17)", "equivalent_wavevectors": 8, "frequency_cm-1": 9, "speed_km_per_s": 1.6, "lifetime_ps": 94, "percent_of_heat": 2.9}, {"branch": 2, "at": "q = (2/17, 2/17, 0)", "equivalent_wavevectors": 12, "frequency_cm-1": 15, "speed_km_per_s": 1.7, "lifetime_ps": 67, "percent_of_heat": 2.6}, {"branch": 3, "at": "q = (3/17, 1/17, 1/17)", "equivalent_wavevectors": 24, "frequency_cm-1": 35, "speed_km_per_s": 3.2, "lifetime_ps": 9.3, "percent_of_heat": 2.4}, {"branch": 3, "at": "q = (2/17, 2/17, 0)", "equivalent_wavevectors": 12, "frequency_cm-1": 30, "speed_km_per_s": 3.3, "lifetime_ps": 12, "percent_of_heat": 1.7}, {"branch": 2, "at": "q = (3/17, 1/17, 1/17)", "equivalent_wavevectors": 24, "frequency_cm-1": 17, "speed_km_per_s": 1.7, "lifetime_ps": 19, "percent_of_heat": 1.4}], "heat_capacity_weighted_anharmonic_linewidth_percent_of_frequency": 5.3, "cubic_forces_at_classical_thermal_displacements_percent_of_harmonic": 30, "four_phonon_percent_of_heat_carrying_phonons_scattering": 15, "tunnelling_percent_of_conductivity": 7}, "ground_state": {"method": "r²SCAN", "program": "dft", "energy_above_hull_meV_per_atom": 0, "magnetic_order": "none"}, "notes_on_the_results": {"notes": ["The conductivity would be 18% higher without four-phonon scattering, and unchanged in the relaxation-time approximation.", "Our own correction for the longest sound waves, which phono3py's mesh samples poorly, gives 7% of the conductivity.", "At 600 K its phonons are strongly damped. Heat then also shifts their frequencies, which is left out, and can change the value by a third or more.", "A separate calculation of its harmonic spectrum, by frozen waves, found no imaginary mode at its own wavevectors."]}, "run_times": {"this_property": ["Drawing of randomly displaced supercells: 1 s on 4 vCPUs (Intel Xeon).", "r²SCAN single point, 68 runs: from 11 s (24 atoms, 3×3×3 k-mesh) to 1.8 min (30 atoms, 80 k-points) on 16 vCPUs, summing to 35 min.", "r²SCAN single point, 6 runs (18 atoms, 36 k-points): 35 to 37 s each on 4 vCPUs (AMD EPYC), summing to 3.6 min.", "phono3py and FourPhonon, phonon Boltzmann transport with three-phonon scattering and randomly sampled four-phonon processes, after a fit of force constants to given forces (3 atoms, 4,913 three-phonon q-points): 82 s on 16 vCPUs (AMD EPYC).", "Together these used 10 vCPU-hours."]}}